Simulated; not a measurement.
{"formula": "BaNi6Al12", "space_group": "R-3m", "property": "electric field gradients and quadrupole couplings", "method": {"name": "r²SCAN", "program": "our DFT code", "known_error": "In our tests on 74 crystals, 83 quadrupole couplings of various elements lay typically 10% from the measured ones, and within 25% four times in five, though small ones can be far off."}, "notes": ["The gradients are for atoms at rest. Vzz is the tensor's principal value of largest size. A coupling is the size of eQVzz/h, for the isotope's tabulated quadrupole moment Q (Stone, IAEA, INDC(NDS)-0833, 2021). A site's number counts its element's sites in the structure's order.", "The gradient at Ni is less sure than the known error says. In our repeats of gradients over 0.3 × 10²¹ V/m² that passed our other checks, our DFT code's and VASP's sizes differed by over a quarter at 17 of 48 sites of Ni and 12 of 44 of Ir, against 4% of all others."], "caution": "Some of these results are doubtful; see the notes after them.", "structure": {"cell": {"a": 11.032, "c": 8.41}, "sites": [["Ba", "3a", 0, 0, 0], ["Ni", "18h", 0.1397, 0.8603, 0.599], ["Al", "18g", 0.3762, 0, 0.5], ["Al", "18h", 0.0903, 0.9097, 0.342]], "relaxed_in": "r²SCAN", "starting_structure": "a calculated one from the Alexandria database"}, "values": {"sites": {"Ba": {"Vzz_1e21_V_per_m2": 6.09, "asymmetry": 0.0, "isotope": "137Ba", "quadrupole_coupling_size_MHz": 34.7, "highest_NQR_line_MHz": 17.4}, "Ni": {"Vzz_1e21_V_per_m2": -0.8, "asymmetry": 0.64, "isotope": "61Ni", "quadrupole_coupling_size_MHz": 3.12, "highest_NQR_line_MHz": 1.66}, "Al1": {"Vzz_1e21_V_per_m2": 1.45, "asymmetry": 0.17, "Vzz_axis": "at 55° to its shortest bond (to Ni)", "isotope": "27Al", "quadrupole_coupling_size_MHz": 5.13, "highest_NQR_line_MHz": 1.53}, "Al2": {"Vzz_1e21_V_per_m2": -2.66, "asymmetry": 0.63, "Vzz_axis": "at right angles to c", "isotope": "27Al", "quadrupole_coupling_size_MHz": 9.42, "highest_NQR_line_MHz": 2.65}}}, "ground_state": {"method": "r²SCAN", "program": "our DFT code", "energy_above_hull_meV_per_atom": 88, "magnetic_order": "none"}, "notes_on_the_results": {"notes": ["By Löwdin's projections, Al1's p orbital along the axis of Vzz holds 0.72 electrons, and the two across it 0.78 each on average; Al2's p orbital along the axis of Vzz holds 0.82 electrons, and the two across it 0.69 each on average. These counts move charge from anions to cations, so they compare only between sites with like neighbours, and to about 0.03 electron. In our tests an imbalance of under 0.2 electron followed the gradient poorly.", "At Ba and Ni, a coarser mesh of k-points may change the gradient by up to a quarter, or by 0.04 × 10²¹ V/m² where it is small."]}, "run_times": {"this_property": ["Our DFT code, r²SCAN single point with electric field gradients, 2 runs (19 atoms): 15 s (7×7×7 k-mesh) and 41 s (9×9×9 k-mesh) on 16 vCPUs (Intel Xeon).", "Our DFT code, r²SCAN single point (19 atoms, 7×7×7 k-mesh): 20 s on 16 vCPUs (Intel Xeon).", "Together these used 20 vCPU-minutes."]}}